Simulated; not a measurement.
{"formula": "CsRbGd2S4", "space_group": "P-6m2", "property": "relaxed structure and formation energy", "method": {"name": "r²SCAN+rVV10", "program": "dft"}, "notes": ["A learned potential took the relaxation's first steps, and DFT finished it. No distortion of lower symmetry was looked for, except any that an order of spins or orbitals brings, so the crystal may be unstable against one.", "The hull is built from a list of measured and predicted phases of these elements, in the same method. Most of those were relaxed by a learned potential and then loosely by DFT, which in a few left the potential's cell as it was.", "A label such as S1 counts that element's sites, in the structure's order.", "Our list of phases has no other structure of this formula, so none was compared.", "Its gap is called direct or indirect in the zone of the magnetic cell, which is twice as large as the crystal's primitive cell and folds its bands.", "The gap in r²SCAN+rVV10 is typically 20 to 30% too narrow, by our tests.", "r²SCAN+rVV10 can choose the wrong magnetic order, or give one to a crystal that really has none."], "values": {"formation_energy_eV_per_atom": -2.139, "energy_above_hull_meV_per_atom": 0, "cohesive_energy_eV_per_atom": 4.95, "band_gap_eV": 2.6, "gap_is_direct": true, "least_direct_gap_eV": 2.6, "density_g_per_cm3": 4.84, "volume_Å3_per_atom": 28.37, "magnetic_order": "antiferromagnetic", "kind_of_order_is_decided_in_this_method": true, "net_moment_μB_per_formula_unit": 0.0, "dimensions_of_bonding": 3, "is_polar": false, "nearest_neighbours_Å": {"Gd–S": 2.79, "Rb–S": 3.31, "Cs–S": 3.46}, "neighbours": {"Cs": "6 S at 3.46 Å [distorted CsS₆ trigonal prism]", "Rb": "6 S at 3.31 Å [RbS₆ trigonal prism]", "Gd": "6 S at 2.79 Å [GdS₆ octahedron, angles 86 to 94°]", "S1": "3 Gd at 2.79 Å and 3 Rb at 3.31 Å", "S2": "3 Gd at 2.79 Å and 3 Cs at 3.46 Å"}, "lowest_mixture_of_other_formulas": [{"formula": "RbGdS2", "space_group": "R-3m", "share_of_atoms": 0.5, "formation_energy_eV_per_atom": -2.139, "structure_is_from": "the Materials Project"}, {"formula": "CsGdS2", "space_group": "P6_3/mmc", "share_of_atoms": 0.5, "formation_energy_eV_per_atom": -2.139}], "energy_above_that_mixture_meV_per_atom": 0}, "structure": {"cell": {"a": 4.094, "c": 15.633}, "sites": [["Cs", "1a", 0, 0, 0], ["Rb", "1d", "1/3", "2/3", 0.5], ["Gd", "2i", "2/3", "1/3", 0.2566], ["S", "2g", 0, 0, 0.3516], ["S", "2h", "1/3", "2/3", 0.1616]], "relaxed_in": "r²SCAN+rVV10", "before_relaxation": {"source": "a calculated one from the Open Quantum Materials Database", "space_group": "P-6m2", "cell": {"a": 4.122, "c": 15.752}, "sites": [["Cs", "1a", 0, 0, 0], ["Rb", "1d", "1/3", "2/3", 0.5], ["Gd", "2i", "2/3", "1/3", 0.2556], ["S", "2g", 0, 0, 0.3498], ["S", "2h", "1/3", "2/3", 0.1614]]}}, "notes_on_the_results": {"notes": ["Through its 6 S, Gd shares edges with 6 Gd. That count leaves out Cs and Rb.", "The formation energy is relative to bcc Cs, bcc Rb, ferromagnetic hcp Gd and orthorhombic S₈.", "The relaxed crystal is itself among the listed phases, one from OQMD."], "on_the_method": {"known_error": "On compounds with a large volume per atom in our tests, it missed measured formation enthalpies by 0.06 eV per atom and volumes by 1.7% on average. Its competing phases and elements may have used any of our builds. Put on one zero, their energies agreed within 0.13 meV per atom in nine of ten, but about one magnetic run in fifty ended in another state."}}, "run_times": {"relaxation_and_ground_state": ["The learned potential PET-OMat, first guess at the structure, which DFT may not use (8 atoms): 8 s on 4 vCPUs (Intel Xeon).", "r²SCAN+rVV10 single point, 12 runs (spin-polarised): from 18 s (8 atoms, 50 k-points, light settings) to 38 s (8 atoms, 243 k-points) on 4 vCPUs (Intel Xeon), summing to 5.3 min.", "r²SCAN+rVV10 single point, 5 runs (spin-polarised): from 15 s (8 atoms, 400 k-points) to 53 s (16 atoms, 200 k-points) on 16 vCPUs (Intel Xeon), summing to 3.0 min.", "r²SCAN+rVV10 relaxation (8 atoms, 72 k-points, spin-polarised, 4 steps): 15 s on 16 vCPUs (Intel Xeon).", "r²SCAN+rVV10 single point with band energies, 2 runs (16 atoms, 200 k-points, spin-polarised): 37 s (bands at 44 k-points) and 39 s (bands at 19 k-points) on 16 vCPUs (Intel Xeon).", "Together these used 93 vCPU-minutes."]}}